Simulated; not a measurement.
{"formula": "KCl", "space_group": "Fm-3m", "property": "a first look at the phonon spectrum and its stability", "method": {"name": "harmonic phonons in a learned potential, starting from the crystal as relaxed in r²SCAN+rVV10", "program": "the learned potential PET-MAD", "settings": {"potential": "PET-MAD"}, "run_in": "PET-MAD", "by_quantity": ["standard entropy: PET-MAD, harmonic, on a structure that the potential relaxed and DFT didn't, at 298 K", "heat capacity: PET-MAD, harmonic, at constant volume, on a structure that the potential relaxed and DFT didn't, at 298 K", "highest phonon at Γ without LO–TO splitting: PET-MAD, harmonic, on a structure that the potential relaxed and DFT didn't"], "in_general": "The potential, and not DFT, relaxes the crystal. Force constants come from moving each atom in a supercell. A potential has no electric fields or spins, so the LO–TO splitting is missing. In PET-MAD, 14 of 217 non-magnetic crystals known at room temperature have imaginary modes, and nine in ten of the stable ones' entropies lie within 8% of measured ones (CRC Handbook; Robie and Hemingway, 1995). The potential gives the forces, and no DFT is run. Our own scripts relax the crystal, and find the force constants and frequencies at the calculated wavevectors. phonopy interpolates, and the scripts sum over its modes."}, "notes": ["Harmonic phonons in the learned potential PET-MAD, which learned r²SCAN, from moving each atom in a supercell at least 21 Å across. The potential itself relaxed the crystal, to 31.05 Å³ per atom, and every value here is for that structure, which DFT didn't relax. The potential has no electric fields, so a polar insulator's LO–TO splitting is missing, and the top of its spectrum may be too low.", "Dispersion: every mode's frequency in cm⁻¹ along three lines from Γ, in the reciprocal axes of the conventional cell, up to the wave that doubles the primitive cell. A point with * is interpolated."], "structure": {"cell": {"a": 6.234}, "sites": [["K", "4a", 0, 0, 0], ["Cl", "4b", 0.5, 0.5, 0.5]], "relaxed_in": "r²SCAN+rVV10", "starting_structure": "a measured one from the Crystallography Open Database"}, "values": {"has_no_imaginary_phonon_by_a_learned_potential": true, "lowest_optical_phonon_at_Γ_(negative_if_imaginary)_by_a_learned_potential_in_cm⁻¹": 147, "highest_phonon_at_Γ_without_the_LO_shift_by_a_learned_potential_in_cm⁻¹": 147, "lowest_phonon_among_the_waves_that_double_the_cell_(negative_if_imaginary)_by_a_learned_potential_in_cm⁻¹": 64, "most_imaginary_phonon_(negative_or_0_if_there_is_none)_by_a_learned_potential_in_cm⁻¹": 0, "top_of_the_phonon_spectrum_by_a_learned_potential_in_cm⁻¹": 209, "mean_phonon_frequency_by_a_learned_potential_in_cm⁻¹": 120, "ratio_of_the_lowest_phonon_gap's_upper_edge_to_its_lower_(1_if_there_is_no_gap)_by_a_learned_potential": 1, "zero-point_energy_by_a_learned_potential_in_meV_per_atom": 22.4, "vibrational_entropy_at_298_K_by_a_learned_potential_in_J/(K·mol_of_atoms)": 40.2, "harmonic_heat_capacity_at_298_K_by_a_learned_potential_in_J/(K·mol_of_atoms)": 24.2}, "notes_on_the_results": {"notes": ["Stability: no mode is imaginary at the wavevectors that were calculated, and the interpolation finds none between them, though it can miss a weak instability to a uniform strain.", "At Γ the optical modes are at 147 (×3) cm⁻¹. The whole spectrum's top is 209 cm⁻¹.", "On the zone's boundary, where a wave doubles the cell, the lowest mode at each point is 64 cm⁻¹ at X and 107 cm⁻¹ at L. The softest has 54% of its kinetic energy on K and 46% on Cl, and moves the atoms mostly across the wavevector.", "The spectrum has no gap wider than 6 cm⁻¹.", "The mean frequency is 120 cm⁻¹. By element it is 117 for K and 124 for Cl. At 298 K the root-mean-square displacement along one axis is 0.145 Å for K and 0.144 Å for Cl.", "The zero-point energy is 22.4 meV per atom, and the vibrational free energy, with it, is −45 meV per atom at 298 K, −200 at 600 K and −467 at 1000 K. At 298 K the entropy is 40.2 and the heat capacity at constant volume 24.2 J/(K·mol of atoms), which is 97% of 3R. These leave out anharmonicity, thermal expansion and any part of the electrons or spins.", "Along (ζ, 0, 0), ζ = 0: 0 (×3), 147 (×3); ζ = 1/4*: 32 (×2), 60, 151 (×2), 183; ζ = 1/2: 47 (×2), 113, 150 (×2), 173; ζ = 3/4*: 60 (×2), 129, 148, 150 (×2); ζ = 1: 64 (×2), 111, 152 (×2), 156.", "Along (ζ, ζ, 0), ζ = 0: as above; ζ = 1/4: 38, 59, 74, 139, 149, 206; ζ = 1/2: 74, 106, 116, 128, 152, 165; ζ = 3/4: 82, 101, 105, 141, 150, 154; ζ = 1: 64 (×2), 111, 152 (×2), 156.", "Along (ζ, ζ, ζ), ζ = 0: as above; ζ = 1/8*: 35 (×2), 44, 146 (×2), 187; ζ = 1/4*: 64 (×2), 82, 140 (×2), 208; ζ = 3/8*: 90 (×2), 127, 128 (×2), 181; ζ = 1/2: 107 (×2), 115 (×2), 156, 158."]}, "run_times": {"this_calculation": ["The learned potential PET-MAD, relaxation, and finite-displacement phonons in a supercell (256 atoms, 12 displacements): 25 s on 4 vCPUs (AMD EPYC).", "phonopy, phonon spectrum and thermal properties from given force constants (2 atoms): 2 s on 4 vCPUs (Intel Xeon).", "phonopy, phonon dispersion from given force constants (2 atoms): 1 s on 4 vCPUs (Intel Xeon).", "Together these used 1.9 vCPU-minutes."]}}